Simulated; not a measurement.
{"step": "SiCl2I* → SiClI* + Cl*", "face": "CsCl-type RuSi(110)", "about": "Part of a network of reactions for the thermal atomic layer deposition of RuSi on itself. The slab was cut from the crystal at rev-vdW-DF2's lattice (a = 2.931 Å), and is 6.3 Å thick, with its lowest 50% of atoms held and Ru and Si outermost. In rev-vdW-DF2 it had the lowest surface energy of 8 endings of 5 low-index faces that aren't polar, each in its smallest cell, at chemical potentials midway between those of the film's equilibria with its two neighbouring solids. In rev-vdW-DF2's tests of this slab with Cl, CO and an adatom, a finer k-mesh than the energies' moved an energy of adsorption by up to 0.03 eV (1.5%), a wider cell (where the site was the same) by 0.02 eV (1.1%), and more held layers by 0.04 eV (2.2%), where the percentages are of those energies' mean size. The film is taken to be this form of the crystal, though it may grow in another, or be amorphous.", "method": "Plane-wave PAW DFT in our DFT code. rev-vdW-DF2 made the structures and vibrations, from starts that learned potentials proposed, and r²SCAN+rVV10, optB88-vdW and RPBE are single points on those structures. optB88-vdW is close kin to rev-vdW-DF2, so their agreement shows little, and RPBE has no dispersion, so it binds large fragments too weakly. A star marks what is adsorbed. Each fragment is alone in its cell on a clean face, where a film that grows is crowded and rough. Energies are electronic, with no zero-point energy unless they say so. The slab is Ru32Si32, with its lowest 32 atoms held, in a cell of 0.97 nm² by 22.5 Å, with a dipole correction. Its k-mesh is 2×2 shifted for structures and 3×3 for energies, which are extrapolated from a Gaussian smearing of 0.2 eV. Each energy had a search for lower electronic states. rev-vdW-DF2's also tested for a magnet, and the other methods have spin only where it found one. Wavenumbers are with the slab held still, so by the reduced mass the stretch of a bond to one of its atoms is too low, by up to about half where that atom is much the lighter. Reactants and products are each at their lowest found, and apart, from runs that aren't among those timed here. Atoms count as bonded within 1.22 times the sum of their covalent radii plus 0.1 Å, and hollows of different stacking aren't told apart.", "search": "The learned potential PET-MAD began 18 scans and 40 guesses with the bonds half made, and refined the lowest, which it also tried at 24 other places. Another learned potential climbed from 32 copies of the lowest tops. DFT tried 4 of the lowest paths, and a lower one may exist. Moves between sites and conformers are taken to be faster than the step. One calculator jumped between all these structures, which is the likely cause of any warning on its trajectory's energy.", "known_errors": ["Against 15 barriers of small molecules on Ru, Rh, Ir and NiAl, derived from measurements (three are those of functionals that match molecular beams, one of them RPBE), the mean absolute error was 0.41 eV (46% of the mean size) in rev-vdW-DF2, 0.50 (55%) in r²SCAN+rVV10, 0.35 (39%) in optB88-vdW and 0.16 (18%) in RPBE. On average rev-vdW-DF2 put the 7 from the gas 0.56 eV (77%) too low, the 5 splittings on the surface 0.29 eV (31%) too low and the 3 recombinations 0.28 eV (22%) too high. In rev-vdW-DF2, 29 differences between them of over 0.2 eV (0.87 on average) were 58% off, and 86% had the right sign. So rev-vdW-DF2 missed our pass mark (0.2 eV and 25%, with differences under 50% off and 85% right in sign). RPBE met it. Trends between faces are barely tested. No measured case had a halogen, a precursor or a large ligand, or was on Mo or a silicide.", "A random 162 steps were searched again on PET-MAD alone, about three times as hard and from another seed. In rev-vdW-DF2 its top was over 0.1 eV lower (about 14% of a typical barrier) in 24, and that much higher in 11. Only 10 of the lower ones were converged saddles that lead to the products, and those were at most 0.5 eV lower.", "As a test of the program alone, VASP made r²SCAN+rVV10 single points on the same structures for 1099 steps of smaller fragments without spin. Its barriers differed from our DFT code's by a mean 0.004 eV (0.6% of their mean size), and by at most 0.03."], "outcome": "The top is a saddle that was converged on DFT's forces, with a negative curvature along its mode. DFT relaxations from its two sides gave the structures before and after it. Those could stop at 0.05 eV/Å, so either may be a shelf and no true minimum.", "top_above_the_reactants_eV": {"rev-vdW-DF2": 0.8, "r²SCAN+rVV10": 0.87, "optB88-vdW": 0.85, "RPBE": 0.95, "range": "0.15 eV, 17% of their mean size (0.07 eV without RPBE)"}, "reaction_energy_eV": {"rev-vdW-DF2": 0.64, "r²SCAN+rVV10": 0.72, "optB88-vdW": 0.69, "RPBE": 0.67, "range": "0.08 eV, 12% of their mean size (0.08 eV without RPBE)", "signs": "agree"}, "rates": {"about": "By transition-state theory, at kT/h over the highest in free energy of the top and the two sides, with no tunnelling, diffusion or count of equivalent paths. Where two fragments meet, a constant is per site, and is to be multiplied by both coverages. The adsorbate's atoms vibrate harmonically on a rigid slab, with imaginary modes and those under 50 cm⁻¹ raised to that, which understates the entropy of what is loosely bound.", "°C": [200, 300, 400], "forward": {"rev-vdW-DF2_zero_point_change_to_the_top_eV": -0.02, "rev-vdW-DF2_prefactor_over_the_top_at_300_°C_per_s": "1.1e+13", "log10_rate_constant_per_s": {"rev-vdW-DF2": [4.7, 6.2, 7.2], "r²SCAN+rVV10": [4.0, 5.6, 6.7], "optB88-vdW": [4.2, 5.7, 6.8], "RPBE": [3.2, 4.9, 6.2], "range": [1.5, 1.3, 1.0], "range_without_RPBE": [0.7, 0.6, 0.5]}}, "backward": {"rev-vdW-DF2_zero_point_change_to_the_top_eV": -0.01, "rev-vdW-DF2_prefactor_over_the_top_at_300_°C_per_s": "3.4e+12", "log10_rate_constant_per_s": {"rev-vdW-DF2": [10.9, 11.2, 11.4], "r²SCAN+rVV10": [11.0, 11.3, 11.5], "optB88-vdW": [10.9, 11.2, 11.4], "RPBE": [9.7, 10.2, 10.5], "range": [1.3, 1.1, 1.0], "range_without_RPBE": [0.1, 0.1, 0.1]}}}, "in_rev-vdW-DF2": {"apart": {"SiCl2I*": "Si to 1 Ru; I to 1 Ru", "Cl*": "Cl to 2 Ru", "SiClI*": "Si to 2 Ru and 2 Si"}, "along_the_path": {"before": {"eV_against_the_top_on_the_structures_mesh": -0.79, "parting_Cl1–Si2_Å": 2.09, "bonded": "Si to 1 Ru; I to 1 Ru"}, "top": {"eV_against_the_top_on_the_structures_mesh": 0.0, "parting_Cl1–Si2_Å": 3.82, "bonded": "Cl to 1 Ru and 1 Si; Si to 1 Ru; I to 1 Ru"}, "after": {"eV_against_the_top_on_the_structures_mesh": -0.01, "parting_Cl1–Si2_Å": 4.1, "bonded": "Cl to 2 Ru; Si to 1 Ru; I to 1 Ru"}}, "at_the_top": {"bonds_to_the_slab_Å": {"Cl1–Ru(s)": [2.53], "Cl1–Si(s)": [2.67], "Si2–Ru(s)": [2.23], "I4–Ru(s)": [2.85]}, "own_bonds_Å": {"Si2–Cl3": 2.06, "Si2–I4": 2.56}, "bader_charge_e": -0.19, "bader_charges_e": {"Cl1": -0.53, "Si2": 1.35, "Cl3": -0.71, "I4": -0.3}, "work_function_eV": {"clean": 5.14, "with_it": 4.84}, "d_band_centre_of_the_bonded_atoms_when_clean_eV": -1.33, "largest_move_of_a_slab_atom_Å": 0.14, "wavenumbers_cm-1": "14 25 36 48 55 82 101 144 183 207 331 566", "structure_Å": "Cl1 0.00 0.00 2.08; Si2 2.01 -3.24 2.20; Cl3 2.72 -2.49 3.98; I4 0.58 -5.27 2.80; Si(s) 1.44 -0.59 -0.09; Ru(s) -1.17 -0.51 -0.10; Ru(s) 2.17 -2.98 -0.01; Ru(s) 0.51 -5.39 -0.05"}}, "doubts": ["Some of these results are doubtful; see the notes after them."], "notes_on_the_results": {"doubts": ["On a rigid slab the saddle has no imaginary mode, so its lowest one is left out of the rates."]}, "run_times": ["a search for a fragment's poses with the learned potential PET-MAD (68 atoms): 255 s on 16 vCPUs (AMD EPYC).", "a search for a step's saddles with the learned potential PET-MAD (68 atoms): 1,181 s on 16 vCPUs (Intel Xeon).", "rev-vdW-DF2 search for a saddle and its ends in our DFT code, with the learned potential PET-MAD choosing the steps, 2 runs (68 atoms): 287 to 733 s each on 16 vCPUs (AMD EPYC).", "rev-vdW-DF2 relaxation of a slab in our DFT code (64 atoms): 22 s on 16 vCPUs (AMD EPYC).", "rev-vdW-DF2 single point on a slab in our DFT code, with a search for lower electronic states, 3 runs (64 to 68 atoms): 13 to 506 s each on 16 vCPUs (AMD EPYC, Intel Xeon).", "r²SCAN+rVV10 single point on a slab in our DFT code, with a search for lower electronic states, 2 runs (64 to 68 atoms): 57 to 106 s each on 16 vCPUs (AMD EPYC).", "optB88-vdW single point on a slab in our DFT code, with a search for lower electronic states, 2 runs (64 to 68 atoms): 25 to 35 s each on 16 vCPUs (AMD EPYC).", "RPBE single point on a slab in our DFT code, with a search for lower electronic states, 2 runs (64 to 68 atoms): 15 to 27 s each on 16 vCPUs (AMD EPYC).", "searches for saddles and their ends with a learned potential, and not DFT (68 atoms): 27 s on one shared H100.", "rev-vdW-DF2 force constants of an adsorbate by finite differences in our DFT code (68 atoms): 189 s on 16 vCPUs (AMD EPYC)."]}